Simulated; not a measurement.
{"series": "Al(N(CH3)2)(Cp)* → Al(Cp)* + N(CH3)2* (Cp is cyclopentadienyl, C5H5), on the clean faces of conductors", "what_changes": "the face", "about": "These values are gathered from the members' own records, and the series may have further members that aren't given here. A pair of members is compared in the methods that have both. The methods disagree on it if two put it in opposite orders, each by more than any stated margin, and it's otherwise too close to tell if one is within that margin. Signs are counted likewise. A percentage is null where the mean size is within the margin. Agreement between methods doesn't show that they're right.", "quantities": [{"quantity": "the reaction's energy, in eV", "methods_and_checks": ["Plane-wave PAW DFT. rev-vdW-DF2 made the structures and vibrations, from starts that learned potentials proposed, and r²SCAN+rVV10, optB88-vdW and RPBE are single points on those structures. optB88-vdW is close kin to rev-vdW-DF2, so their agreement shows little, and RPBE has no dispersion, so it binds large fragments too weakly. A star marks what is adsorbed. Each fragment is alone in its cell on a clean face, where a film that grows is crowded and rough. Energies are electronic, with no zero-point energy unless they say so. Against 9 binding energies of H, O and small molecules on Ru, Rh and Ir, derived from measurements, the mean absolute error was 0.33 eV (29% of the mean size) in rev-vdW-DF2, 0.49 (43%) in r²SCAN+rVV10, 0.33 (29%) in optB88-vdW and 0.29 (25%) in RPBE. In rev-vdW-DF2, all of them were too strong. RPBE's error is mostly that of NH₃ and two alkanes, which it binds too weakly or not at all. In rev-vdW-DF2, 7 differences between them of over 0.2 eV (0.61 on average) were 25% off, and 100% had the right sign. So rev-vdW-DF2 missed our pass mark (0.2 eV and 25%, with differences under 50% off and 85% right in sign). Trends between faces are barely tested. No measured case had a halogen, a precursor or a large ligand, or was on Mo or a compound. In all 26 whole reactions that were checked against tabulated enthalpies (of metal halides, carbonyls and RuO₄), all four methods put the way from the gaseous precursor to the film too far uphill, by a mean 1.6 to 1.9 eV a molecule (47% to 57% of the mean size). Their spread doesn't show this error, and how it's shared among the steps is unknown."], "members": [{"member": "Al₃Sc(111)", "rev-vdW-DF2": 0.28, "r²SCAN+rVV10": 0.21, "optB88-vdW": 0.33, "RPBE": -0.09}, {"member": "Al₃Ta(110)", "rev-vdW-DF2": 0.42, "r²SCAN+rVV10": 0.53, "optB88-vdW": 0.42, "RPBE": 0.31}, {"member": "Al₃Ti(110)", "rev-vdW-DF2": 0.23, "r²SCAN+rVV10": 0.15, "optB88-vdW": 0.25, "RPBE": -0.04}, {"member": "CoAl(110)", "note": "Al(N(CH3)2)(Cp)* has a ring that lies on the slab, and holds its Al by only one carbon, so it's well on the way to splitting.", "rev-vdW-DF2": 0.34, "r²SCAN+rVV10": 0.4, "optB88-vdW": 0.22, "RPBE": 0.01}, {"member": "D0₂₃-ZrAl₃(110)", "rev-vdW-DF2": -0.12, "r²SCAN+rVV10": -0.18, "optB88-vdW": -0.07, "RPBE": -0.38}, {"member": "IrAl(110)", "note": "Al(N(CH3)2)(Cp)* has a ring that lies on the slab, and holds its Al by only one carbon, so it's well on the way to splitting.", "rev-vdW-DF2": 0.45, "r²SCAN+rVV10": 0.54, "optB88-vdW": 0.29, "RPBE": 0.14}, {"member": "NiAl(100)", "note": "Al(N(CH3)2)(Cp)* has a ring that lies on the slab, and holds its Al by only one carbon, so it's well on the way to splitting. Al(Cp)* has a ring that lies on the slab, and holds its Al by only one carbon, so it's well on the way to splitting.", "rev-vdW-DF2": 0.15, "r²SCAN+rVV10": 0.23, "optB88-vdW": 0.17, "RPBE": -0.01}, {"member": "NiAl(110)", "rev-vdW-DF2": 0.38, "r²SCAN+rVV10": 0.34, "optB88-vdW": 0.44, "RPBE": 0.17}, {"member": "Ni₂Al₃(10-11)", "rev-vdW-DF2": 0.0, "r²SCAN+rVV10": 0.04, "optB88-vdW": 0.07, "RPBE": -0.71}, {"member": "RhAl(110)", "rev-vdW-DF2": -0.04, "r²SCAN+rVV10": -0.18, "optB88-vdW": 0.08, "RPBE": -0.17}, {"member": "RuAl(100)", "rev-vdW-DF2": 0.85, "r²SCAN+rVV10": 1.14, "optB88-vdW": 0.86, "RPBE": 0.37}, {"member": "RuAl(110)", "note": "Al(N(CH3)2)(Cp)* has a ring that lies on the slab, and holds its Al by only one carbon, so it's well on the way to splitting. Al(Cp)* has a ring that lies on the slab, and holds its Al by only one carbon, so it's well on the way to splitting.", "rev-vdW-DF2": 0.6, "r²SCAN+rVV10": 0.67, "optB88-vdW": 0.65, "RPBE": 0.67}, {"member": "γ-TiAl(110)", "rev-vdW-DF2": 0.28, "r²SCAN+rVV10": 0.25, "optB88-vdW": 0.32, "RPBE": 0.09}, {"member": "η₂-CuAl(001)", "rev-vdW-DF2": 0.59, "r²SCAN+rVV10": 0.83, "optB88-vdW": 0.59, "RPBE": 0.16}, {"member": "θ-CuAl₂(001)", "rev-vdW-DF2": 0.51, "r²SCAN+rVV10": 0.36, "optB88-vdW": 0.66, "RPBE": 0.24}, {"member": "θ-CuAl₂(101)", "rev-vdW-DF2": 0.03, "r²SCAN+rVV10": 0.07, "optB88-vdW": 0.13, "RPBE": -0.21}], "agreement": {"margin": 0.05, "all methods but RPBE": {"on_each_member's_sign": {"agree": 13, "disagree": 1, "too_close_to_tell": 2}, "on_each_pair's_order": {"agree": 91, "disagree": 9, "too_close_to_tell": 20}}, "all methods": {"on_each_member's_sign": {"agree": 9, "disagree": 4, "too_close_to_tell": 3}, "on_each_pair's_order": {"agree": 86, "disagree": 14, "too_close_to_tell": 20}}, "r²SCAN+rVV10 against rev-vdW-DF2": {"on_each_member's_sign": {"agree": 13, "disagree": 0, "too_close_to_tell": 3}, "on_each_pair's_order": {"agree": 103, "disagree": 3, "too_close_to_tell": 14}, "mean_difference": 0.0281, "mean_absolute_difference_as_percent_of_the_mean_size": 30.2, "mean_absolute_difference_in_changes_between_members_as_percent_of_their_mean_size": 45.5}, "optB88-vdW against rev-vdW-DF2": {"on_each_member's_sign": {"agree": 13, "disagree": 0, "too_close_to_tell": 3}, "on_each_pair's_order": {"agree": 99, "disagree": 4, "too_close_to_tell": 17}, "mean_difference": 0.0287, "mean_absolute_difference_as_percent_of_the_mean_size": 19.4, "mean_absolute_difference_in_changes_between_members_as_percent_of_their_mean_size": 27.2}, "RPBE against rev-vdW-DF2": {"on_each_member's_sign": {"agree": 9, "disagree": 1, "too_close_to_tell": 6}, "on_each_pair's_order": {"agree": 96, "disagree": 7, "too_close_to_tell": 17}, "mean_difference": -0.275, "mean_absolute_difference_as_percent_of_the_mean_size": 86.1, "mean_absolute_difference_in_changes_between_members_as_percent_of_their_mean_size": 62.8}}}, {"quantity": "the barrier, as the rise from the reactants to the highest of them, the top and the products, in eV", "methods_and_checks": ["Plane-wave PAW DFT. rev-vdW-DF2 made the structures and vibrations, from starts that learned potentials proposed, and r²SCAN+rVV10, optB88-vdW and RPBE are single points on those structures. optB88-vdW is close kin to rev-vdW-DF2, so their agreement shows little, and RPBE has no dispersion, so it binds large fragments too weakly. A star marks what is adsorbed. Each fragment is alone in its cell on a clean face, where a film that grows is crowded and rough. Energies are electronic, with no zero-point energy unless they say so. Against 15 barriers of small molecules on Ru, Rh, Ir and NiAl, derived from measurements (three are those of functionals that match molecular beams, one of them RPBE), the mean absolute error was 0.41 eV (46% of the mean size) in rev-vdW-DF2, 0.50 (55%) in r²SCAN+rVV10, 0.35 (39%) in optB88-vdW and 0.16 (18%) in RPBE. On average rev-vdW-DF2 put the 7 from the gas 0.56 eV (77%) too low, the 5 splittings on the surface 0.29 eV (31%) too low and the 3 recombinations 0.28 eV (22%) too high. In rev-vdW-DF2, 29 differences between them of over 0.2 eV (0.87 on average) were 58% off, and 86% had the right sign. So rev-vdW-DF2 missed our pass mark (0.2 eV and 25%, with differences under 50% off and 85% right in sign). RPBE met it. Trends between faces are barely tested. No measured case had a halogen, a precursor or a large ligand, or was on Mo or a silicide. In all 26 whole reactions that were checked against tabulated enthalpies (of metal halides, carbonyls and RuO₄), all four methods put the way from the gaseous precursor to the film too far uphill, by a mean 1.6 to 1.9 eV a molecule (47% to 57% of the mean size). Their spread doesn't show this error, and how it's shared among the steps is unknown."], "members": [{"member": "Al₃Sc(111)", "rev-vdW-DF2": 0.75, "r²SCAN+rVV10": 0.85, "optB88-vdW": 0.73, "RPBE": 0.62}, {"member": "Al₃Ta(110)", "rev-vdW-DF2": 1.11, "r²SCAN+rVV10": 1.13, "optB88-vdW": 1.12, "RPBE": 0.98}, {"member": "Al₃Ti(110)", "rev-vdW-DF2": 0.96, "r²SCAN+rVV10": 0.96, "optB88-vdW": 0.95, "RPBE": 0.8}, {"member": "CoAl(110)", "note": "Al(N(CH3)2)(Cp)* has a ring that lies on the slab, and holds its Al by only one carbon, so it's well on the way to splitting.", "rev-vdW-DF2": 1.17, "r²SCAN+rVV10": 1.41, "optB88-vdW": 0.96, "RPBE": 0.94}, {"member": "D0₂₃-ZrAl₃(110)", "rev-vdW-DF2": 0.78, "r²SCAN+rVV10": 0.82, "optB88-vdW": 0.78, "RPBE": 0.62}, {"member": "IrAl(110)", "note": "Al(N(CH3)2)(Cp)* has a ring that lies on the slab, and holds its Al by only one carbon, so it's well on the way to splitting. ", "rev-vdW-DF2": 1.18, "r²SCAN+rVV10": 1.4, "optB88-vdW": 0.93, "RPBE": 0.95}, {"member": "NiAl(100)", "note": "Al(N(CH3)2)(Cp)* has a ring that lies on the slab, and holds its Al by only one carbon, so it's well on the way to splitting. Al(Cp)* has a ring that lies on the slab, and holds its Al by only one carbon, so it's well on the way to splitting.", "rev-vdW-DF2": 1.08, "r²SCAN+rVV10": 1.13, "optB88-vdW": 1.11, "RPBE": 1.07}, {"member": "NiAl(110)", "rev-vdW-DF2": 0.7, "r²SCAN+rVV10": 0.74, "optB88-vdW": 0.72, "RPBE": 0.59}, {"member": "Ni₂Al₃(10-11)", "rev-vdW-DF2": 0.75, "r²SCAN+rVV10": 0.9, "optB88-vdW": 0.75, "RPBE": 0.26}, {"member": "RhAl(110)", "rev-vdW-DF2": 0.58, "r²SCAN+rVV10": 0.54, "optB88-vdW": 0.63, "RPBE": 0.54}, {"member": "RuAl(100)", "r²SCAN+rVV10": 1.35, "optB88-vdW": 1.01, "RPBE": 0.58}, {"member": "RuAl(110)", "note": "Al(N(CH3)2)(Cp)* has a ring that lies on the slab, and holds its Al by only one carbon, so it's well on the way to splitting. Al(Cp)* has a ring that lies on the slab, and holds its Al by only one carbon, so it's well on the way to splitting. On a rigid slab the saddle has no imaginary mode, so its lowest one is left out of the rates. ", "rev-vdW-DF2": 1.1, "r²SCAN+rVV10": 1.05, "optB88-vdW": 1.11}, {"member": "γ-TiAl(110)", "rev-vdW-DF2": 0.93, "optB88-vdW": 0.92, "RPBE": 0.84}, {"member": "η₂-CuAl(001)", "note": "In DFT a rough band between a minimum of the reactants and one of the products showed no saddle above both, so the top is the highest minimum on it.", "rev-vdW-DF2": 0.78, "r²SCAN+rVV10": 0.84, "optB88-vdW": 0.82, "RPBE": 0.53}, {"member": "θ-CuAl₂(001)", "rev-vdW-DF2": 0.88, "r²SCAN+rVV10": 0.98, "optB88-vdW": 0.95, "RPBE": 0.69}, {"member": "θ-CuAl₂(101)", "rev-vdW-DF2": 0.42, "r²SCAN+rVV10": 0.4, "optB88-vdW": 0.44, "RPBE": 0.31}]}]}